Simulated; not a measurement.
{"formula": "CsRbRuO4", "space_group": "P2_1/m", "property": "relaxed structure and formation energy", "method": {"name": "r²SCAN", "program": "dft", "known_error": "On oxides and halides in our tests, it missed measured formation enthalpies by 0.07 eV per atom and volumes by 1% on average. Its competing phases and elements may have used any of our builds. Put on one zero, their energies agreed within 0.13 meV per atom in nine of ten, but about one magnetic run in fifty ended in another state."}, "notes": ["A learned potential took the relaxation's first steps, and DFT finished it. No distortion of lower symmetry was looked for, except any that an order of spins or orbitals brings, so the crystal may be unstable against one.", "The hull is built from a list of measured and predicted phases of these elements, in the same method. Most of those were relaxed by a learned potential and then loosely by DFT, which in a few left the potential's cell as it was.", "In our tests the cohesive energies of 22 transition metals missed by 0.4 eV per atom on average, and a compound carries its elements' errors in proportion.", "A label such as O1 counts that element's sites, in the structure's order.", "The formation energy is relative to bcc Cs, bcc Rb, hcp Ru and O₂ molecules.", "Our list of phases has no other structure of this formula, so none was compared.", "Its gap is called direct or indirect in the zone of the magnetic cell, which is twice as large as the crystal's primitive cell and folds its bands.", "The calculation leaves out spin–orbit coupling, which is strong on Ru, and can change or remove the moments, and with them the order and any gap.", "r²SCAN can choose the wrong magnetic order, or give one to a crystal that really has none."], "caution": "Some of these results are doubtful; see the notes after them.", "values": {"formation_energy_eV_per_atom": -1.469, "energy_above_hull_meV_per_atom": 19, "cohesive_energy_eV_per_atom": 4.2, "band_gap_eV": 1.38, "gap_is_direct": false, "least_direct_gap_eV": 1.4, "density_g_per_cm3": 4.32, "volume_Å3_per_atom": 21.04, "magnetic_order": "antiferromagnetic", "kind_of_order_is_decided_in_this_method": true, "net_moment_μB_per_formula_unit": 0.0, "dimensions_of_bonding": 3, "is_polar": false, "nearest_neighbours_Å": {"Ru–O": 1.76, "Rb–O": 2.84, "Cs–O": 3.15}, "neighbours": {"Cs": "10 O at 3.15 to 3.58 Å", "Rb": "9 O (7 at 2.84 to 3.20 and 2 at 3.61 Å) and 2 Ru at 3.56 and 3.59 Å", "Ru": "4 O (2 at 1.76, 1 at 1.77 and 1 at 1.80 Å) [RuO₄ tetrahedron, angles 106 to 113°]", "O1": "1 Ru at 1.80 Å, 4 Rb (1 at 2.90, 1 at 2.92 and 2 at 3.20 Å) and 1 Cs at 3.22 Å", "O2": "1 Ru at 1.77 Å, 1 Rb at 2.84 Å and 3 Cs (1 at 3.15 and 2 at 3.24 Å)", "O3": "1 Ru at 1.76 Å, 2 Rb at 2.89 and 3.61 Å and 3 Cs (1 at 3.22, 1 at 3.31 and 1 at 3.58 Å)"}, "shortest_distances_of_other_pairs_Å": {"Cs–Ru": 3.83, "Rb–Rb": 3.93, "Cs–Cs": 3.94}, "lowest_mixture_of_other_formulas": [{"formula": "Cs2RuO4", "space_group": "Pnma", "share_of_atoms": 0.5, "formation_energy_eV_per_atom": -1.5, "structure_is_from": "the Materials Project"}, {"formula": "Rb2RuO4", "space_group": "Pnma", "share_of_atoms": 0.5, "formation_energy_eV_per_atom": -1.476, "structure_is_from": "the Materials Project"}], "energy_above_that_mixture_meV_per_atom": 19}, "structure": {"cell": {"a": 5.786, "b": 6.291, "c": 8.424, "beta": 106.17}, "sites": [["Cs", "2e", 0.1581, 0.25, 0.1243], ["Rb", "2e", 0.792, 0.25, 0.4852], ["Ru", "2e", 0.4006, 0.25, 0.7448], ["O", "2e", 0.3086, 0.25, 0.5219], ["O", "2e", 0.7188, 0.25, 0.8047], ["O", "4f", 0.276, 0.0172, 0.8038]], "relaxed_in": "r²SCAN", "before_relaxation": {"source": "a calculated one from the Alexandria database", "space_group": "P2_1/m", "cell": {"a": 5.9, "b": 6.462, "c": 8.582, "beta": 105.62}, "sites": [["Cs", "2e", 0.1549, 0.25, 0.1219], ["Rb", "2e", 0.7889, 0.25, 0.4845], ["Ru", "2e", 0.3938, 0.25, 0.7389], ["O", "2e", 0.305, 0.25, 0.5176], ["O", "2e", 0.7097, 0.25, 0.8018], ["O", "4f", 0.2685, 0.0205, 0.7988]]}}, "notes_on_the_results": {"notes": ["Without a U, the gap in r²SCAN of a compound with moments on an open d shell can be several times too narrow."]}, "run_times": {"relaxation_and_ground_state": ["The learned potential PET-MAD, first guess at the structure, which DFT may not use (14 atoms): 15 s on 4 vCPUs (AMD EPYC).", "r²SCAN single point, 8 runs (14 atoms): from 14 s (30 k-points, light settings) to 27 s (36 k-points, spin-polarised) on 4 vCPUs (Intel Xeon), summing to 2.5 min.", "r²SCAN single point, 11 runs (spin-polarised): from 4 s (28 atoms, 18 k-points, light settings) to 67 s (28 atoms, 80 k-points) on 16 vCPUs, summing to 2.8 min.", "r²SCAN relaxation (14 atoms, 36 k-points, spin-polarised, 5 steps): 20 s on 16 vCPUs (Intel Xeon).", "r²SCAN single point with band energies, 2 runs (28 atoms, 80 k-points, spin-polarised): 1.9 min (bands at 110 k-points) and 2.1 min (bands at 51 k-points) on 16 vCPUs (Intel Xeon).", "Together these used 2.1 vCPU-hours."]}}